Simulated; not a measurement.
{"formula": "KCdIrCl6", "space_group": "P312", "property": "band gap under pressure", "method": {"name": "r²SCAN+rVV10, from cells of slightly less and more volume with the shape and atoms relaxed, at 0 K", "program": "dft", "known_error": "In our tests of r²SCAN on nine mostly stiff crystals without moments, the gap's dE/d ln V was on average 1.0 eV from the measured one and its dE/dP 7 meV per GPa, though a soft crystal's error per GPa can be many times that."}, "notes": ["The slopes leave out spin–orbit coupling, which can change them.", "The remaining notes are on the crystal's structure and ground state.", "In our tests on compounds of Rh, Ir, Pd, Pt or Au with oxygen or a halogen, the gap in r²SCAN+rVV10 was typically 30 to 50% narrower than HSE06's, which may itself be too wide.", "With spin–orbit coupling a gap in r²SCAN+rVV10 is usually too narrow, so it needn't be nearer the real one than the gap without."], "caution": "Some of these results are doubtful; see the notes after them.", "values": {"gap_slope_with_pressure_meV_per_GPa": -30.1, "gap_slope_with_log_volume_eV": 0.58, "least_direct_gap_slope_with_log_volume_eV": 0.36, "hydrostatic_bulk_modulus_GPa": 19.4}, "structure": {"cell": {"a": 6.499, "c": 6.654}, "sites": [["K", "1a", 0, 0, 0], ["Cd", "1d", "1/3", "2/3", 0.5], ["Ir", "1f", "2/3", "1/3", 0.5], ["Cl", "6l", 0.3794, 0.0325, 0.7057]], "relaxed_in": "r²SCAN+rVV10", "starting_structure": "a calculated one from the Alexandria database"}, "ground_state": {"method": "r²SCAN+rVV10", "program": "dft", "energy_above_hull_meV_per_atom": 29, "band_gap_eV": 2.55, "band_gap_with_spin_orbit_eV": 2.38, "magnetic_order": "none"}, "notes_on_the_results": {"notes": ["With 2% less and more volume (steps of 0.02 in ln V), and the shape and atoms relaxed, the pressure changes by +0.40 and −0.38 GPa, which is a bulk modulus of 19.4 GPa. Each 1% of volume changes a by 0.08% and c by 0.85%.", "The r²SCAN+rVV10 gap changes by −13 meV when squeezed and by +10 meV when stretched, so dE/d ln V is 0.58 eV and dE/dP is −30.1 meV per GPa.", "The least direct gap changes by −8 meV when squeezed and by +6 meV when stretched, so its dE/d ln V is 0.36 eV and its dE/dP is −18.3 meV per GPa.", "A slope of under 1 eV in the volume is within the method's error, so even its sign is unsure."]}, "run_times": {"this_property": ["r²SCAN+rVV10 relaxation in a fixed cell, 7 runs (9 atoms, 192 k-points): from 5 s (1 step) to 15 s (4 steps) on 16 vCPUs, summing to 69 s.", "r²SCAN+rVV10 single point with band energies, 3 runs (9 atoms, 4×4×4 k-mesh): from 17 s (bands at 20 k-points) to 21 s (bands at 34 k-points) on 4 vCPUs (Intel Xeon), summing to 58 s.", "Together these used 22 vCPU-minutes."]}}